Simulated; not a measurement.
{"formula": "MoIn4", "space_group": "Im-3m", "property": "electric field gradients and quadrupole couplings", "method": {"name": "r²SCAN", "program": "dft", "known_error": "In our tests on 74 crystals, 83 quadrupole couplings of various elements lay typically 10% from the measured ones, and within 25% four times in five, though small ones can be far off."}, "notes": ["The gradients are for atoms at rest. Vzz is the tensor's principal value of largest size. A coupling is the size of eQVzz/h, for the isotope's tabulated quadrupole moment Q (Stone, IAEA, INDC(NDS)-0833, 2021).", "Spin–orbit coupling is left out, which can move the gradients at and beside In. In our tests it moved some heavy elements' by next to nothing, and Bi's in Bi₂Se₃ by over half."], "structure": {"cell": {"a": 6.358}, "sites": [["Mo", "2a", 0, 0, 0], ["In", "8c", 0.25, 0.25, 0.25]], "relaxed_in": "r²SCAN", "starting_structure": "a calculated one from the Alexandria database"}, "values": {"sites": {"Mo": {"Vzz_1e21_V_per_m2": 0.0}, "In": {"Vzz_1e21_V_per_m2": -34.1, "asymmetry": 0.0, "Vzz_axis": "along ⟨111⟩ (towards a neighbouring Mo)", "isotope": "115In", "quadrupole_coupling_size_MHz": 636, "highest_NQR_line_MHz": 106}}}, "ground_state": {"method": "r²SCAN", "program": "dft", "energy_above_hull_meV_per_atom": 0, "magnetic_order": "none"}, "notes_on_the_results": {"notes": ["Among the atoms of In, Vzz lies along 4 different directions.", "By Löwdin's projections, In's p orbital along the axis of Vzz holds 0.84 electrons, and the two across it 0.51 each on average. These counts move charge from anions to cations, so they compare only between sites with like neighbours, and to about 0.03 electron. In our tests such counts followed large changes of a gradient, but not always those of about 10%."]}, "run_times": {"this_property": ["r²SCAN single point with electric field gradients, 2 runs (5 atoms): 7 s (12×12×12 k-mesh) and 10 s (15×15×15 k-mesh) on 4 vCPUs (AMD EPYC).", "r²SCAN single point (5 atoms, 9×9×9 k-mesh): 6 s on 4 vCPUs (AMD EPYC).", "Together these used 92 vCPU-seconds."]}}